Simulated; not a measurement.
{"formula": "Rb3Sr2NpTe6", "space_group": "C2/m", "property": "a calculation that gave no result", "of": {"calculation": "a calculation of field gradients", "settings": {"element": "Rb", "spin_orbit": false}}, "method": {"name": "a calculation of field gradients, for the crystal as relaxed in r²SCAN+rVV10", "program": "dft"}, "notes": ["The remaining notes are on the crystal's structure and ground state.", "A partly filled 5f shell has several states in r²SCAN, and a calculation can end in one that is up to 0.1 eV per atom above the lowest, with another gap and another ranking of the magnetic orders.", "The ground state's moments on neptunium are the spins alone, without the orbital moments that spin–orbit coupling brings. The real moments on neptunium, and their order, may be quite different, or they may vanish.", "Spin–orbit coupling, which is left out, splits the 5f bands of neptunium, and may change the band gap markedly.", "r²SCAN+rVV10 can choose the wrong magnetic order, or give one to a crystal that really has none."], "caution": "The crystal's structure or ground state is in some doubt; see the notes after the results.", "structure": {"cell": {"a": 8.078, "b": 13.955, "c": 8.911, "beta": 107.5}, "sites": [["Rb", "2a", 0, 0, 0], ["Rb", "4g", 0, 0.3246, 0], ["Sr", "4h", 0, 0.1654, 0.5], ["Np", "2d", 0, 0.5, 0.5], ["Te", "4i", 0.2664, 0, 0.7123], ["Te", "8j", 0.2223, 0.3461, 0.7086]], "relaxed_in": "r²SCAN+rVV10", "starting_structure": "a calculated one from the Alexandria database"}, "ground_state": {"method": "r²SCAN+rVV10", "program": "dft", "energy_above_hull_meV_per_atom": 67, "magnetic_order": "antiferromagnetic"}, "notes_on_the_results": {"notes": ["The electrons settled in another state when they were calculated again.", "The remaining notes are on the crystal's structure and ground state.", "In r²SCAN+rVV10, a gap as narrow as this crystal's is often half the real one, or less."]}, "run_times": {"this_calculation": ["r²SCAN+rVV10 single point with electric field gradients, 3 runs (24 atoms, 48 k-points, spin-polarised): 6.1 to 14 min each on 16 vCPUs (Intel Xeon), summing to 30 min."]}}